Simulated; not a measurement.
{"formula": "Li2BeSiO4", "space_group": "C222_1", "property": "Seebeck coefficient against doping and temperature", "of": {"carriers": "electrons"}, "method": {"name": "Boltzmann equation at a constant relaxation time, on HSE06's bands with spin–orbit coupling, as our own script fitted them to its levels and r²SCAN's", "program": "The DFT code and BoltzTraP2 26.3.1", "known_error": "In our only tests with gaps over 1 eV in r²SCAN, on three oxides and TiCoSb, whose gaps reach 2.2 eV, it fell short of all 14 measured coefficients, typically by a third."}, "notes": ["BoltzTraP2 interpolated the bands from 139 k-points that symmetry leaves distinct, and misses further points near the edges by about 1 meV.", "Each mass is that of one parabolic band with as many electrons and the same conductivity or Seebeck coefficient.", "The values without an axis are for grains of all orientations side by side.", "While one sign of carrier conducts, the coefficient depends on how the relaxation time changes with energy, and not on its length. The second set of values has scattering in proportion to the density of states, which in doped crystals missed measurements by more, nearly always falling short, and sometimes had the wrong sign.", "The highest power factor is sought among the dopings of 10¹⁷ to 10²¹ per cm³ that give the coefficient the carriers' own sign, and leave the Fermi level within 0.5 eV of the gap.", "Doping only moves the Fermi level in the static crystal's bands, which is crude at 10²¹ per cm³. Phonon drag and polarons are left out, and whether the crystal can be so doped or so heated isn't calculated.", "The remaining notes are on the crystal's structure and ground state.", "A real form can lie above another if it is made at high pressure or temperature. DFT can also misrank two forms, as r²SCAN puts rutile above anatase, and hcp Co above bcc.", "The gap in r²SCAN is typically 20 to 30% too narrow, by our tests."], "caution": "Some of these results are doubtful; see the notes after them.", "structure": {"cell": {"a": 6.842, "b": 6.903, "c": 6.091}, "sites": [["Li", "4a", 0.1819, 0, 0], ["Li", "4b", 0, 0.3035, 0.25], ["Be", "4a", 0.8193, 0, 0], ["Si", "4b", 0, 0.68, 0.25], ["O", "8c", 0.0307, 0.1861, 0.5332], ["O", "8c", 0.1868, 0.466, 0.7808]], "relaxed_in": "r²SCAN", "starting_structure": "a calculated one from the Materials Project"}, "values": {"net_doping_per_cm3": [1e+18, 1e+19, 1e+20, 1e+21], "seebeck_coefficient_microvolt_per_K": {"300 K": [-420, -228, -77, null], "600 K": [-511, -315, -137, null], "900 K": [-565, -368, -181, null]}, "seebeck_coefficient_with_scattering_by_density_of_states_microvolt_per_K": {"300 K": [-371, -184, -51, null], "600 K": [-462, -267, -99, null], "900 K": [-514, -318, -137, null]}, "seebeck_coefficient_by_axis_microvolt_per_K": {"a": {"300 K": [-420, -228, -77, null], "600 K": [-511, -315, -137, null], "900 K": [-564, -367, -180, null]}, "b": {"300 K": [-420, -228, -77, null], "600 K": [-511, -315, -137, null], "900 K": [-564, -367, -180, null]}, "c": {"300 K": [-420, -228, -78, null], "600 K": [-511, -315, -138, null], "900 K": [-566, -369, -183, null]}}, "conductivity_over_relaxation_time_1e18_per_ohm_m_s": {"300 K": [0.049, 0.49, 4.7, null], "600 K": [0.047, 0.47, 4.6, null], "900 K": [0.046, 0.46, 4.5, null]}, "conductivity_over_relaxation_time_by_axis_1e18_per_ohm_m_s": {"a": {"300 K": [0.048, 0.48, 4.6, null], "600 K": [0.047, 0.46, 4.5, null], "900 K": [0.045, 0.45, 4.4, null]}, "b": {"300 K": [0.049, 0.49, 4.7, null], "600 K": [0.048, 0.47, 4.6, null], "900 K": [0.046, 0.46, 4.5, null]}, "c": {"300 K": [0.049, 0.49, 4.8, null], "600 K": [0.048, 0.48, 4.7, null], "900 K": [0.047, 0.47, 4.6, null]}}, "fermi_level_above_the_conduction_band_bottom_eV": {"300 K": [-0.06, 0.01, 0.13, null], "600 K": [-0.18, -0.05, 0.11, null], "900 K": [-0.31, -0.13, 0.08, null]}, "conductivity_mass_in_electron_masses": {"300 K": [0.58, 0.58, 0.6, null], "600 K": [0.59, 0.6, 0.61, null], "900 K": [0.61, 0.61, 0.62, null]}, "seebeck_mass_in_electron_masses": {"300 K": [0.57, 0.57, 0.58, null], "600 K": [0.57, 0.57, 0.58, null], "900 K": [0.58, 0.58, 0.58, null]}, "highest_power_factor_over_relaxation_time_1e10_W_per_m_K2_s": {"300 K": 3.1, "600 K": 8.7, "900 K": 16}, "doping_at_that_power_factor_per_cm3": {"300 K": 4e+19, "600 K": 1e+20, "900 K": 2e+20}, "seebeck_coefficient_at_that_power_factor_microvolt_per_K": {"300 K": -130, "600 K": -132, "900 K": -136}, "gap_of_these_bands_eV": 7.69}, "ground_state": {"method": "r²SCAN", "program": "dft", "energy_above_hull_meV_per_atom": 7, "magnetic_order": "none"}, "notes_on_the_results": {"notes": ["The bands are r²SCAN's, corrected by a fit to HSE06's own levels at 60 k-points. Near the edges the fit misses a point that is left out of it by about 1 meV, on average.", "The bands have a gap of 7.69 eV, against a gap of 6.58 eV in r²SCAN with spin–orbit coupling.", "Within 0.3 eV of their bottom, the conduction bands have minima at Γ (one valley).", "A null Seebeck coefficient at one doping is where the Fermi level would lie over 0.5 eV beyond the gap, which wasn't calculated.", "The remaining notes are on the crystal's structure and ground state.", "The crystal lies 7 meV per atom above another structure of this formula, one from the Materials Project in space group Pc."]}, "run_times": {"this_property": ["r²SCAN+SOC single point with band energies, 4 runs (16 atoms, 72 k-points): from 5 s (bands at 12 k-points) to 11 s (bands at 83 k-points) on 16 vCPUs, summing to 34 s.", "Gaussian-process model of a hybrid's correction to the bands, 3 runs: 1 to 3 s each on 4 vCPUs (Intel Xeon), summing to 6 s.", "HSE06+SOC single point with band energies, 2 runs (16 atoms, 32 k-points, light settings): 60 s (bands at 20 k-points) and 65 s (bands at 28 k-points) on 16 vCPUs (AMD EPYC).", "BoltzTraP2, band interpolation and Boltzmann transport (16 atoms, 16 bands, 139 irreducible k-points): 6 s on 4 vCPUs (Intel Xeon).", "BoltzTraP2, band interpolation and search for valleys (16 atoms, 16 bands, 139 irreducible k-points): 2 s on 4 vCPUs (Intel Xeon).", "Together these used 43 vCPU-minutes."]}}